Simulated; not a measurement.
{"formula": "Cs3KS4", "space_group": "Immm", "property": "band gap", "method": {"name": "HSE06, without phonons or spin–orbit coupling, but for the values that name the coupling", "program": "dft", "known_error": "In our tests on 150 semiconductors to which it gave 1 to 4 eV, HSE06 missed the measured gap by 0.3 eV on average, and was up to about 1 eV too narrow in ionic ones."}, "notes": ["HSE06's band edges were sought on its k-mesh, at points where the ground state's bands lie at or near their edges, and where its own levels pointed to a narrower gap. So a place that symmetry doesn't fix is usually taken from those bands, and is only rough.", "Coordinates of k are in the reciprocal axes of the conventional cell."], "structure": {"cell": {"a": 5.083, "b": 6.14, "c": 18.793}, "sites": [["Cs", "2a", 0, 0, 0], ["Cs", "4j", 0.5, 0, 0.298], ["K", "2c", 0.5, 0.5, 0], ["S", "8l", 0, 0.3281, 0.3774]], "relaxed_in": "r²SCAN+rVV10", "starting_structure": "a calculated one from the Alexandria database"}, "values": {"band_gap_eV": 2.43, "gap_type": "indirect", "valence_top_at": "near k = (0.2, 0, 0)", "conduction_bottom_at": "near k = (0, 0.5, 0)", "least_direct_gap_eV": 2.57, "least_direct_gap_at": "near k = (0, 0.5, 0)", "band_gap_with_spin_orbit_eV": 2.43}, "ground_state": {"method": "r²SCAN+rVV10", "program": "dft", "energy_above_hull_meV_per_atom": 59, "band_gap_eV": 1.62, "magnetic_order": "none"}, "notes_on_the_results": {"notes": ["Spin–orbit coupling doesn't change the gap in r²SCAN on this structure, and so is taken not to change HSE06's."]}, "run_times": {"this_property": ["HSE06 single point with band energies (8 atoms, 40 k-points, bands at 5 k-points): 7 s on 16 vCPUs (Intel Xeon 6975P-C).", "r²SCAN single point, 2 runs (8 atoms): 4 s (36 k-points) and 8 s (120 k-points) on 4 vCPUs (Intel Xeon 6975P-C).", "r²SCAN single point with band energies, 2 runs (8 atoms, 36 k-points): 13 s (bands at 29 k-points) and 46 s (bands at 63 k-points) on 4 vCPUs.", "r²SCAN+SOC single point with band energies (8 atoms, 36 k-points, with a search for the band edges over many further k-points): 14 s on 16 vCPUs (Intel Xeon).", "Together these used 10 vCPU-minutes.", "Of these, the runs added for a study of the band edges with spin–orbit coupling (methods run: r²SCAN, r²SCAN+SOC) used 8.5 vCPU-minutes.", "A calculation may also rest on runs that weren't added for it."]}}